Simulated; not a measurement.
{"formula": "ScMnRu2C", "space_group": "P4/mmm", "property": "optical response and colour of a metal", "method": {"name": "r²SCAN", "program": "dft", "known_error": "In our tests on 21 metals, its reflectance near 633 nm missed the measured one by 4 percentage points in the median, but by 19 to 28 in copper, TiN and AuAl₂, and in an earlier test by 38 in VN."}, "notes": ["The spectrum is that of independent particles, without local fields or spin–orbit coupling. The free electrons' damping isn't calculated, but taken as 0.1 eV. The transitions between bands are smeared by 0.1 eV, and their lifetimes, which would smooth peaks and dips, are left out.", "A reflectance is a flat surface's at normal incidence, and the colour is that of its mirror reflection in daylight. They and ε are means over polarisations. The film is free-standing and has that mean ε, and the sunlight is AM1.5G. The sphere is far smaller than the wavelength, and a value for a range is a mean over photon energy. The dip is the lowest clear local minimum from 390 to 750 nm, and its place is only rough.", "These are the figures of the magnetic order that is given, and can change much with that order. The plasma energy and colour can be far off if the moments are false.", "The lowest plasmon is taken as the first energy at which ε₁ rises through zero with an ε₂ under 2, or under 5 if that zero is sharp. The strongest peak of energy loss can lie far higher. Over 8 eV ε₁ often grazes zero, so the plasmon can be many eV wide, and another zero could have counted. Its energy hasn't been tested against measurement.", "The remaining notes are on the crystal's structure and ground state.", "r²SCAN can give a metal moments that are too large, or that the real one lacks, and can choose the wrong order."], "values": {"unscreened_plasma_energy_of_free_electrons_eV": 3.59, "least_unscreened_plasma_energy_over_polarisations_eV": 3.19, "polarisation_of_plasmon_and_onset": "along c", "lowest_plasmon_eV": 11.45, "interband_onset_eV": null, "reflectance_percent": {"450 nm": 48, "550 nm": 52, "633 nm": 50, "650 nm": 50}, "permittivity_at_633_nm": {"ε1": 13, "ε2": 21}, "dip_in_reflectance": {"wavelength_nm": 440, "reflectance_percent": 48}, "interband_ε2": {"0.5 eV": 55, "0.75 eV": 40, "1 eV": 25, "1.25 eV": 15, "1.5 eV": 15, "2 eV": 21, "3 eV": 20, "5 eV": 8.6}, "colour_CIELAB": {"L*": 77, "a*": -4, "b*": 2, "C*": 4}, "sunlight_absorbed_by_an_opaque_piece_percent": 47, "daylight_through_a_10_nm_film_percent": 19, "width_of_hyperbolic_range_eV": 0.0, "absorption_of_a_small_sphere_in_water_um2_per_um3": {"400 to 700 nm": 9.9, "700 to 1350 nm": 5.2}, "mean_interband_ε2_from_800_to_2500_nm": 27}, "structure": {"cell": {"a": 4.117, "c": 3.886}, "sites": [["Sc", "1a", 0, 0, 0], ["Mn", "1c", 0.5, 0.5, 0], ["Ru", "2e", 0, 0.5, 0.5], ["C", "1d", 0.5, 0.5, 0.5]], "relaxed_in": "r²SCAN", "starting_structure": "a calculated one from the Alexandria database"}, "ground_state": {"method": "r²SCAN", "program": "dft", "energy_above_hull_meV_per_atom": 15, "magnetic_order": "antiferromagnetic"}, "notes_on_the_results": {"notes": ["The free electrons' plasma energy is 3.59 eV (3.2 across c and 4.3 along c). The plasmon is given for light polarised along c, where the crystal conducts best. That polarisation's ε₁ first rises through zero at 1.54 eV, but with an ε₂ of 14 that is too damped to count as a plasmon. The lowest zero that is sharp, or has little loss, is the plasmon at 11.45 eV.", "Up to 8 eV, the mean ε₂ of the transitions between bands has a local peak of 25 at 2.3 eV. For light polarised along c, the ε₂ of the transitions between bands is already over 1 at 0.3 eV, the lowest energy that is looked at, so no onset is given. A clear window, in which it stays under 1 just above the plasmon, is looked for only where the plasmon lies under 5 eV.", "At 633 nm, depending on the polarisation, it reflects 51% across c and 46% along c, a contrast of 5 points.", "The absorption of a small sphere of it in water has no strong, clear peak between 0.5 and 5 eV, but rises to 62 μm² per μm³ by 5 eV. The sphere's plasmon needs ε₁ near −3.5 and a small ε₂.", "From 0.92 eV to 1.54 eV, ε₁ is negative for one polarisation and positive for another, and that is the widest of several such stretches. But to count as hyperbolic it has to be larger in size than ε₂ in both, and no such range is 0.05 eV wide. Within that stretch it comes nearest at 1.20 eV, where ε is 11 + 14i across c and −16 + 24i along c."]}, "run_times": {"this_property": ["r²SCAN single point with independent-particle optics (10 atoms, 648 k-points, 324-point k-mesh for the optics, 147 bands, k·p interpolation between the k-points, spin-polarised): 2.9 min on 4 vCPUs (AMD EPYC)."]}}